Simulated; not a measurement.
{"formula": "TiSi", "space_group": "Cmcm", "property": "Raman spectrum", "method": {"name": "harmonic modes at Γ, from force constants by perturbation theory in r²SCAN", "program": "The DFT code, with our own scripts for the modes and their symmetries", "known_error": "In our tests on 8 metals, half of 23 measured Raman lines were met within 2.1%, but three were 13 to 15% off."}, "notes": ["Only a few kinds of bond are examined in naming a mode's motion, so it may also stretch others.", "The lines' areas aren't calculated.", "The k-points can move a metal's low modes far: in our tests a denser mesh raised one by half in one metal, and made a large imaginary one real in another."], "caution": "Some of these results are doubtful; see the notes after them.", "structure": {"cell": {"a": 3.509, "b": 9.358, "c": 3.593}, "sites": [["Ti", "4c", 0, 0.144, 0.25], ["Si", "4c", 0, 0.4171, 0.25]], "relaxed_in": "r²SCAN", "starting_structure": "a calculated one from the Alexandria database"}, "values": {"lines_allowed_by_symmetry": 6, "strongest_line_cm-1": null, "strongest_line_percent_of_area": null, "strongest_line_efficiency_1e-9_per_cm_per_sr": null, "total_efficiency_1e-9_per_cm_per_sr": null, "lines": [{"frequency_cm-1": 193, "symmetry": "B1g", "kinetic_energy_and_motion": "Ti 60%, Si 40%"}, {"frequency_cm-1": 203, "symmetry": "B3g", "kinetic_energy_and_motion": "Ti 90%"}, {"frequency_cm-1": 246, "symmetry": "Ag", "kinetic_energy_and_motion": "Ti 90%"}, {"frequency_cm-1": 357, "symmetry": "B1g", "kinetic_energy_and_motion": "Si 60%, Ti 40%"}, {"frequency_cm-1": 423, "symmetry": "Ag", "kinetic_energy_and_motion": "Si 90%; stretches Si–Si"}, {"frequency_cm-1": 461, "symmetry": "B3g", "kinetic_energy_and_motion": "Si 90%; stretches Si–Si"}], "optical_modes_by_where_symmetry_allows_them": {"Raman": "2Ag + 2B1g + 2B3g", "infrared": "B1u + B2u + B3u"}}, "ground_state": {"method": "r²SCAN", "program": "dft", "energy_above_hull_meV_per_atom": 0, "magnetic_order": "none"}, "notes_on_the_results": {"notes": ["In r²SCAN the crystal has no gap, so any laser would be in resonance.", "A separate calculation of its harmonic spectrum, by frozen waves, found no imaginary mode at its own wavevectors."]}, "run_times": {"this_property": ["r²SCAN DFPT Γ-point phonons with their ground state (4 atoms, 3,600 k-points): 2.8 min on 16 vCPUs (AMD EPYC)."]}}